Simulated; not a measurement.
{"formula": "MgSiAsP", "space_group": "I2_12_12_1", "property": "Seebeck coefficient against doping and temperature", "of": {"carriers": "electrons"}, "method": {"name": "Boltzmann equation at a constant relaxation time, on r²SCAN's bands with spin–orbit coupling", "program": "The DFT code and BoltzTraP2 26.3.1", "known_error": "In our only tests with gaps over 1 eV in r²SCAN, on three oxides and TiCoSb, whose gaps reach 2.2 eV, it fell short of all 14 measured coefficients, typically by a third."}, "notes": ["BoltzTraP2 interpolated the bands from 289 k-points that symmetry leaves distinct, and misses further points near the edges by about 1 meV.", "Each mass is that of one parabolic band with as many electrons and the same conductivity or Seebeck coefficient.", "The values without an axis are for grains of all orientations side by side.", "While one sign of carrier conducts, the coefficient depends on how the relaxation time changes with energy, and not on its length. The second set of values has scattering in proportion to the density of states, which in doped crystals missed measurements by more, nearly always falling short, and sometimes had the wrong sign.", "Doping only moves the Fermi level in the static crystal's bands, which is crude at 10²¹ per cm³. Phonon drag and polarons are left out, and whether the crystal can be so doped or so heated isn't calculated.", "The remaining notes are on the crystal's structure and ground state.", "The gap in r²SCAN is typically 20 to 30% too narrow, by our tests."], "caution": "Some of these results are doubtful; see the notes after them.", "structure": {"cell": {"a": 5.78, "b": 5.853, "c": 10.44}, "sites": [["Mg", "4c", 0, 0.25, 0.1172], ["Si", "4c", 0, 0.25, 0.621], ["As", "4a", 0.2838, 0, 0.25], ["P", "4b", 0.25, 0.5452, 0]], "relaxed_in": "r²SCAN", "starting_structure": "a calculated one, made by putting other elements into a structure from the Materials Project or the Crystallography Open Database and relaxing it with the learned potential PET-OMat"}, "values": {"net_doping_per_cm3": [1e+18, 1e+19, 1e+20, 1e+21], "seebeck_coefficient_microvolt_per_K": {"300 K": [-360, -175, -72, null], "600 K": [-471, -280, -137, null], "900 K": [-552, -358, -192, -83]}, "seebeck_coefficient_with_scattering_by_density_of_states_microvolt_per_K": {"300 K": [-308, -131, -9, null], "600 K": [-395, -203, -49, null], "900 K": [-453, -258, -90, -16]}, "seebeck_coefficient_by_axis_microvolt_per_K": {"a": {"300 K": [-359, -174, -66, null], "600 K": [-464, -272, -127, null], "900 K": [-541, -347, -180, -87]}, "b": {"300 K": [-359, -174, -72, null], "600 K": [-469, -278, -135, null], "900 K": [-548, -354, -187, -81]}, "c": {"300 K": [-363, -178, -79, null], "600 K": [-480, -289, -150, null], "900 K": [-568, -374, -206, -82]}}, "conductivity_over_relaxation_time_1e18_per_ohm_m_s": {"300 K": [0.078, 0.77, 7.2, null], "600 K": [0.075, 0.74, 7.0, null], "900 K": [0.071, 0.7, 6.7, 52]}, "conductivity_over_relaxation_time_by_axis_1e18_per_ohm_m_s": {"a": {"300 K": [0.082, 0.8, 7.1, null], "600 K": [0.076, 0.75, 6.7, null], "900 K": [0.069, 0.68, 6.2, 43]}, "b": {"300 K": [0.081, 0.79, 7.3, null], "600 K": [0.076, 0.76, 7.1, null], "900 K": [0.071, 0.7, 6.6, 47]}, "c": {"300 K": [0.072, 0.72, 7.2, null], "600 K": [0.072, 0.72, 7.3, null], "900 K": [0.072, 0.72, 7.2, 64]}}, "undoped_seebeck_coefficient_microvolt_per_K": {"900 K": -409}, "undoped_seebeck_coefficient_with_scattering_by_density_of_states_microvolt_per_K": {"900 K": -767}, "undoped_seebeck_coefficient_by_axis_microvolt_per_K": {"a": {"900 K": -396}, "b": {"900 K": -404}, "c": {"900 K": -426}}, "undoped_conductivity_over_relaxation_time_1e18_per_ohm_m_s": {"900 K": 0.00038}, "undoped_conductivity_over_relaxation_time_by_axis_1e18_per_ohm_m_s": {"a": {"900 K": 0.00037}, "b": {"900 K": 0.00038}, "c": {"900 K": 0.00039}}, "undoped_carriers_of_each_sign_per_cm3": {"900 K": 3900000000000000.0}, "fermi_level_above_the_conduction_band_bottom_eV": {"300 K": [-0.04, 0.03, 0.2, null], "600 K": [-0.14, -0.02, 0.17, null], "900 K": [-0.28, -0.09, 0.13, 0.49]}, "conductivity_mass_in_electron_masses": {"300 K": [0.36, 0.36, 0.39, null], "600 K": [0.38, 0.38, 0.4, null], "900 K": [0.4, 0.4, 0.42, 0.55]}, "seebeck_mass_in_electron_masses": {"300 K": [0.35, 0.36, 0.54, null], "600 K": [0.42, 0.43, 0.58, null], "900 K": [0.53, 0.54, 0.64, 0.97]}, "highest_power_factor_over_relaxation_time_1e10_W_per_m_K2_s": {"300 K": 5.0, "600 K": 17, "900 K": 36}, "doping_at_that_power_factor_per_cm3": {"300 K": 2e+20, "600 K": 3e+20, "900 K": 1e+21}, "seebeck_coefficient_at_that_power_factor_microvolt_per_K": {"300 K": -57, "600 K": -88, "900 K": -83}, "with_a_coefficient_of_at_least_100_microvolt_per_K": {"highest_power_factor_over_relaxation_time_1e10_W_per_m_K2_s": {"300 K": 2.6, "600 K": 17, "900 K": 35}, "doping_at_that_power_factor_per_cm3": {"300 K": 3e+19, "600 K": 2e+20, "900 K": 6e+20}, "seebeck_coefficient_at_that_power_factor_microvolt_per_K": {"300 K": -102, "600 K": -102, "900 K": -101}}, "gap_of_these_bands_eV": 1.54}, "ground_state": {"method": "r²SCAN", "program": "dft", "energy_above_hull_meV_per_atom": 5, "magnetic_order": "none"}, "notes_on_the_results": {"notes": ["The bands have a gap of 1.54 eV, against a gap of 1.56 eV without spin–orbit coupling.", "Within 0.3 eV of their bottom, the conduction bands have minima at Γ (one valley) and at a point near k = (0.17, 0, 1) (2 valleys, 0.19 eV higher). Here k is in the reciprocal axes of the conventional cell. Valleys with a barrier of under 15 meV between them count as one.", "The undoped values hang on the gap, and the coefficient above all on the assumption that electrons and holes have the same relaxation time. At 900 K they hold only for a perfect crystal, since a real one's defects can outnumber so few carriers. At 900 K the coefficient can be tens of μV/K off, since the sums count no state over 18 kT from the Fermi level. At 300 and 600 K the gap is too wide for the sums to give them.", "A null Seebeck coefficient at one doping is where the Fermi level would lie over 0.5 eV beyond the gap, which wasn't calculated.", "The highest power factor is sought among the dopings of 10¹⁷ to 10²¹ per cm³ that give the coefficient the carriers' own sign, and leave the Fermi level within 0.5 eV of the gap. At 900 K it is still rising at one of those limits. At 300, 600 and 900 K its coefficient is under 100 μV/K in size, so the carriers' own conduction of heat would leave a poor thermoelectric."]}, "run_times": {"this_property": ["r²SCAN+SOC single point with band energies, 3 runs (8 atoms, 72 k-points): from 11 s (bands at 48 k-points) to 25 s (bands at 134 k-points) on 16 vCPUs (AMD EPYC), summing to 58 s.", "BoltzTraP2, band interpolation and Boltzmann transport (8 atoms, 16 bands, 289 irreducible k-points): 7 s on 4 vCPUs (Intel Xeon).", "BoltzTraP2, band interpolation and search for valleys (8 atoms, 16 bands, 289 irreducible k-points): 3 s on 4 vCPUs (Intel Xeon).", "Together these used 16 vCPU-minutes."]}}